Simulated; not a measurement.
{"formula": "Ti4NbC4", "space_group": "I4/m", "property": "Bader charges", "method": {"name": "r²SCAN, with Bader's analysis of the density", "program": "our DFT code", "known_error": "In our tests on over 100 crystals, our DFT code's and VASP's mean charges of an element differed by 0.01 e in the median, and by about 0.3 e at most, in perchlorates, where our DFT code's match a calculation with all the electrons."}, "notes": ["A Bader charge is not an oxidation state: in a salt it's usually smaller, and in an alloy it also counts how the atoms share the space.", "Our own script averages the atoms' charges, and gives any maximum of the density on a bond between two like atoms of a non-metal or metalloid to those atoms.", "Electrons between the atoms, as in an electride, count as an atom's unless the density has a maximum there."], "structure": {"cell": {"a": 6.932, "c": 4.303}, "sites": [["Ti", "8h", 0.1848, 0.3889, 0], ["Nb", "2a", 0, 0, 0], ["C", "8h", 0.099, 0.7005, 0]], "relaxed_in": "r²SCAN", "starting_structure": "a calculated one from the Alexandria database"}, "values": {"mean_charges_e": {"Ti": 1.65, "Nb": 1.17, "C": -1.94}, "mean_basin_volumes_Å3": {"Ti": 8.9, "Nb": 16.3, "C": 12.9}}, "ground_state": {"method": "r²SCAN", "program": "our DFT code", "energy_above_hull_meV_per_atom": 41, "magnetic_order": "none"}, "run_times": {"this_property": ["Our DFT code, r²SCAN single point with Bader charges (9 atoms, 864 k-points): 20 s on 4 vCPUs (AMD EPYC)."]}}